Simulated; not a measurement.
{"formula": "Mo2Pd3Pt4", "space_group": "C2/m", "property": "plasma frequency and Fermi velocity", "method": {"name": "r²SCAN", "program": "The DFT code and BoltzTraP2 26.3.1", "known_error": "In our tests on 28 metals, its plasma frequencies missed the measured ones by 13% in the median and were mostly too high, most of all in the magnets Fe and FeSn, at 1.7 and 2.6 times the measured."}, "notes": ["BoltzTraP2 interpolated the bands from 1214 irreducible k-points. The sums over the Fermi surface are at 300 K, without spin–orbit coupling. The plasma frequency is Drude's, unscreened. All electrons are taken to have one mean free path λ, which isn't calculated. Correlations that make electrons heavier are left out."], "structure": {"cell": {"a": 8.765, "b": 3.899, "c": 8.311, "beta": 108.17}, "sites": [["Mo", "4i", 0.3305, 0, 0.7718], ["Pd", "2a", 0, 0, 0], ["Pd", "4i", 0.3287, 0, 0.442], ["Pt", "4i", 0.0011, 0, 0.3265], ["Pt", "4i", 0.3324, 0, 0.108]], "relaxed_in": "r²SCAN", "starting_structure": "a calculated one from the Alexandria database"}, "values": {"plasma_frequency_eV": 3.45, "rms_fermi_velocity_1e5_m_per_s": 3.44, "resistivity_times_mean_free_path_1e-16_ohm_m2": 16.0, "lowest_plasma_frequency_eV": 2.75, "highest_plasma_frequency_eV": 3.85, "resistivity_times_mean_free_path_along_best_axis_1e-16_ohm_m2": 13.5, "resistivity_times_mean_free_path_along_worst_axis_1e-16_ohm_m2": 22.2}, "ground_state": {"method": "r²SCAN", "program": "dft", "energy_above_hull_meV_per_atom": 27, "magnetic_order": "none"}, "notes_on_the_results": {"notes": ["The plasma frequency is 3.85 eV at 4° from c, 3.65 along b and 2.75 at 4° from the normal to the bc plane, with a root mean square of 3.45. On their own k-mesh, these sums have 0.58 states per eV and atom at the Fermi level.", "The resistivity times λ is 13.5 × 10⁻¹⁶ Ω m² at 5° from c, 14.7 along b and 22.2 at 5° from the normal to the bc plane, with a harmonic mean of 16.0."]}, "run_times": {"this_property": ["r²SCAN single point with band energies, 6 runs (9 atoms, 320 k-points): from 13 s (bands at 164 k-points) to 17 s (bands at 320 k-points) on 16 vCPUs (AMD EPYC), summing to 90 s.", "BoltzTraP2, band interpolation and Boltzmann transport, 3 runs (9 atoms, 7 bands): from 4 s (164 irreducible k-points) to 10 s (1,214 irreducible k-points) on 4 vCPUs (AMD EPYC), summing to 19 s.", "Together these used 25 vCPU-minutes."]}}